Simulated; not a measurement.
{"formula": "LaRh2O6", "space_group": "P-31m", "property": "magnetic ground state among collinear orders", "method": {"name": "r²SCAN", "program": "dft", "known_error": "On insulators without a U in our tests, it told rightly whether a magnet has a net moment or is an antiferromagnet in 124 of 135, missed measured ordered moments by 0.4 μB on average, and gave an order to 9 of 22 that really have none. Its competing phases and elements may have used any of our builds. Put on one zero, their energies agreed within 0.13 meV per atom in nine of ten, but about one magnetic run in fifty ended in another state."}, "notes": ["The moments are spins alone, and a site's is that within a sphere whose radius is about 0.4 of its atom's shortest bond. That holds only a third to three quarters of a 4d or 5d ion's spin."], "caution": "Some of these results are doubtful; see the notes after them.", "structure": {"cell": {"a": 5.188, "c": 5.146}, "sites": [["La", "1a", 0, 0, 0], ["Rh", "2d", "1/3", "2/3", 0.5], ["O", "6k", 0.3691, 0, 0.2916]], "relaxed_in": "r²SCAN", "starting_structure": "a calculated one from the Alexandria database"}, "values": {"magnetic_order": "antiferromagnetic", "kind_of_order_is_decided_in_this_method": true, "net_moment_μB_per_formula_unit": 0.0, "site_moments_μB": {"Rh": [0.68, -0.68], "O": [0.18, -0.18]}, "list_of_orders": [{"order": "the ground state's order (spins opposed in none of the Rh–Rh pairs at 3.00 Å, all at 5.15 Å, none at 5.19 Å, all at 5.95 Å and none at 5.99 Å)", "energy_meV_per_magnetic_atom": -2.8}, {"order": "parallel spins", "energy_meV_per_magnetic_atom": 0}, {"order": "spins opposed in 1/3 of the Rh–Rh pairs at 3.00 Å, none at 5.15 Å, 2/3 at 5.19 Å, 1/3 at 5.95 Å and 2/3 at 5.99 Å", "energy_meV_per_magnetic_atom": 60}, {"order": "spins opposed in 1/3 of the Rh–Rh pairs at 3.00 Å, none at 5.15 Å, 2/3 at 5.19 Å, 1/3 at 5.95 Å and all at 5.99 Å", "energy_meV_per_magnetic_atom": 63}]}, "ground_state": {"method": "r²SCAN", "program": "dft", "energy_above_hull_meV_per_atom": 62}, "notes_on_the_results": {"notes": ["By their coarse meshes of k-points, the list's energies can be several meV off.", "Spins are parallel out to 3.00 Å, and opposed in all of the Rh–Rh pairs at 5.15 Å and in none at 5.19 Å. The spins form alternating (001) layers, 5.1 Å apart.", "This is the lowest state found from ten collinear starts. The list's distances and energies, per Rh, are from rougher runs with fewer k-points, on the structure relaxed from parallel spins. With the full k-points, and relaxed only where that promised a gain, this state lies 2.9 meV per Rh below parallel spins. Relaxing this order promised next to no gain, so its structure is the one to which the parallel start relaxed. The list leaves out further states, from +69 up.", "Without a U, the gap in r²SCAN of a compound with moments on an open d shell can be several times too narrow.", "The ground state leaves out spin–orbit coupling, which is strong on Rh, and can change or remove the moments, and with them the order and any gap."]}}